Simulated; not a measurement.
{"subject": "A step of wet etching: the Ge–F bond of [GeF₄–F]⁻, attacked in water by OH⁻, with 3 further water molecules", "context": "The molecule can be a dissolved product of etching. The etchant is met in TMAH, KOH and ammonia baths. Clusters and etchants are crossed systematically, so this needn't be a workable etch, and one step's rate isn't a film's etch rate.", "cluster_smiles": "[F][Ge-:1]([F])([F])([F])[F:2]", "etchant_smiles": "[OH-:3]", "numbered_atoms": "1 is the centre, 2 leaves it, and 3 or an atom like it attacks. Protons on N, O, S and halogens are free to move, so the names are of the starting forms.", "total_charge": -2, "method": {"search": "A learned potential (OrbMol-v2), with a correction for the solvent that we fitted to DFT, searched at random for the complexes, intermediates and saddles, with protons passing directly or by way of the other molecules. It kept only paths on which the named etchant breaks the named bond, though a water may bind the centre too, and which leave the cluster's other bonds whole. So an attack by another of the molecules, on another bond or on a capping group may be faster. Most of that search ran on a quicker network that we taught to copy the potential, which then refined the lowest. All structures are closed shells, so no path by way of radicals, or of the solid's own electrons and holes, was searched.", "structures_and_vibrations": "B3LYP-D4 in PySCF, in a C-PCM continuum of water with SMD's radii (but at least 2 Å for metals), then converged the lowest candidates, followed each saddle downhill to both its ends by relaxations in short steps, and gave the vibrations, by differences of its forces. Its basis is def2-SVP on H to F, and def2-TZVP on heavier atoms without the main groups' f functions, with diffuse functions on N, chalcogens and halogens. Every structure, vibration and energy here is from DFT or beyond. ", "energies": "Final energies are single points by PySCF, in the def2-TZVPD basis with density fitting, in SMD's continuum of water at 25 °C, with SMD18's radii for Br and I and at least 2 Å for each metal. Elements past Kr have def2's scalar-relativistic core potentials, and there is no other relativity, no spin–orbit coupling and no counterpoise correction. The second continuum is C-PCM, with 1.2 times the van der Waals radii (1.32 Å for H, and at least 2.4 Å for metals) and no surface tensions. The values in a vacuum are on the same structures. There most ions with two or more negative charges don't bind their last electrons, which only the basis holds in. CCSD(T) is a composite estimate of its basis limit in a vacuum, with ωB97M-V's solvation energy added: Hartree–Fock in quadruple zeta, MP2's correlation extrapolated from triple and quadruple zeta (both by PySCF), and Psi4's DLPNO-CCSD(T) less its local MP2 in triple zeta, with its normal cut-offs, but for a tight one on pairs and looser ones on triples. The bases are jun-cc-pV(n+d)Z for H, B to F and Al to Cl, cc-pwCVnZ for the d block, and aug-cc-pwCVnZ less its highest diffuse shell for the heavier p block, with core potentials from Cu on. The d block's outer cores and the heavier p block's d shells are correlated, and other cores are frozen. On 14 small reactions of ours, the local approximation was 0.014 eV (0.6% of their mean size) from canonical CCSD(T) on average, and at most 0.04 eV (3%), and bound every complex a little too weakly.", "charges_and_bond_orders": "Charges, Wiberg's bond orders (both in intrinsic atomic orbitals) and frontier levels are ωB97M-V's in SMD. Atoms are numbered by their lines in that point's own structure, and angles are in degrees.", "free_energies": "A free energy adds to each method's energy the zero-point and thermal terms of a rigid rotor and harmonic oscillator, with Grimme's free-rotor entropy for soft modes, at 1 mol/L. Each state is the lowest arrangement that was found for it, with no symmetry number or entropy of conformers, so values are for one bond. Changes of conformer and of hydrogen bonds, the moves of protons away from an intermediate's centre or within the reactants' and products' complexes, and a metal's uptake of water are all taken to be fast.", "barriers_and_rates": "The barrier is the largest rise in free energy along the path, from the separate reactants, their complex, or any intermediate that is reached before that rise's top. B3LYP-D4, with estimated thermal terms, judges which minima off the path are so reached. But where such a minimum seemed deep enough to raise the barrier, and its way in lay within about 30 kJ/mol of that top, ωB97M-V at 25 °C settles it for all methods. Every method's barrier is along the path that is lowest by ωB97M-V, which needn't be its own lowest. Rates are Eyring's, with no tunnelling or recrossing. The continuum is that of pure water at 25 °C at every temperature, which is a rough stand-in for a hot or concentrated bath, and its own entropy is counted in the energy. Bringing molecules together costs a gas's entropy here, so a barrier from the separate reactants probably grows too fast with temperature, by roughly 15 kJ/mol in 100 K, and these rates give no reliable activation energy."}, "known_errors": "These calculations missed their check against measurements, in every method. On 31 measured rates of molecules in water, ωB97M-V's barriers are 13 kJ/mol (17%) off on average, which is over a hundredfold in rate. It orders 49 of 53 clearly different pairs of molecules' rates rightly, but its differences are about as far off as the measured ones are large. Against 19 etch rates of Si, Ge and their compounds, each taken as one site's barrier, it's 27 kJ/mol (30%) off, and orders only 16 of 21 clear pairs rightly, so it doesn't predict selectivities. Its 22 activation energies are 30 kJ/mol (51%) too low on average. No molecule tested an oxidation, fluoride's attack on Si, or any bond of Si or Ge but Si–O, and nothing tested HfO₂, ZrO₂, a low-k film or any III–V compound but AlN. Water's own path also runs in such a bath, so a barrier above water's doesn't mean that this etchant slows the step. In our own tests, three new searches in place of the one, with an earlier and less thorough way of following them up, moved 102 barriers by 4 kJ/mol (6%) on average, 13 of them by over 10, and by at most 26. Converging and vibrating the structures again in a triple-zeta basis on every atom moved 21 smaller cases' barriers by 1.2 kJ/mol (1.4%) on average, and by at most 4. The forces leave out the grid's response. Adding it, on a finer grid, moved 34 structures' free energies by 0.3 kJ/mol on average (0.4% of a typical barrier), and by at most 3.", "separate_reactants": {"about": "The zero of every level is the cluster alone at 1 mol/L, and the etchant together with its waters at 1 mol/L, each in the continuum.", "cluster": {"centre": "Ge2", "centre's_charge": 1.98, "centre's_neighbours": [{"atoms": "Ge2–F6", "group": "F, which leaves", "length_ang": 1.768, "bond_order": 0.61, "charge": -0.58, "hydrogen_bonds_accepted": 0}, {"atoms": "Ge2–F1", "group": "F", "length_ang": 1.768, "bond_order": 0.61, "charge": -0.58, "hydrogen_bonds_accepted": 0, "angle_from_the_leaving_atom": 120}, {"atoms": "Ge2–F3", "group": "F", "length_ang": 1.801, "bond_order": 0.56, "charge": -0.61, "hydrogen_bonds_accepted": 0, "angle_from_the_leaving_atom": 90}, {"atoms": "Ge2–F4", "group": "F", "length_ang": 1.801, "bond_order": 0.56, "charge": -0.61, "hydrogen_bonds_accepted": 0, "angle_from_the_leaving_atom": 90}, {"atoms": "Ge2–F5", "group": "F", "length_ang": 1.768, "bond_order": 0.61, "charge": -0.58, "hydrogen_bonds_accepted": 0, "angle_from_the_leaving_atom": 120}], "highest_filled_eV": -12.819, "lowest_empty_eV": 0.613}, "etchant_with_its_waters": {"molecules": "OH⁻ + 3 H₂O", "highest_filled_eV": -9.85}}, "mechanism": "associative: the centre takes a new group, and the bond breaks afterwards", "lowest_path_found": [{"point": "the reactants' complex", "molecules": "GeF₅⁻ + OH⁻ + 3 H₂O", "free_energy_at_25_C_kJ_per_mol": {"ωB97M-V": 37.3, "PBE0-D3(BJ)": 38.3, "r²SCAN-D4": 34.4, "LC-ωPBE-D3(BJ)": 43.3, "CCSD(T)": 38.5, "ωB97M-V in C-PCM": 44.5}, "energy_without_thermal_terms_by_ωB97M-V_kJ_per_mol": -23.2, "centre": "Ge2", "centre's_charge": 1.97, "centre's_neighbours": [{"atoms": "Ge2–F6", "group": "F, which leaves", "length_ang": 1.763, "bond_order": 0.62, "charge": -0.57, "hydrogen_bonds_accepted": 0}, {"atoms": "Ge2–F1", "group": "F", "length_ang": 1.771, "bond_order": 0.6, "charge": -0.56, "hydrogen_bonds_accepted": 1, "angle_from_the_leaving_atom": 119}, {"atoms": "Ge2–F3", "group": "F", "length_ang": 1.805, "bond_order": 0.55, "charge": -0.59, "hydrogen_bonds_accepted": 1, "angle_from_the_leaving_atom": 90}, {"atoms": "Ge2–F4", "group": "F", "length_ang": 1.794, "bond_order": 0.57, "charge": -0.6, "hydrogen_bonds_accepted": 0, "angle_from_the_leaving_atom": 91}, {"atoms": "Ge2–F5", "group": "F", "length_ang": 1.771, "bond_order": 0.6, "charge": -0.56, "hydrogen_bonds_accepted": 1, "angle_from_the_leaving_atom": 119}]}, {"point": "saddle 1", "what": "Between the two ends of its descents, Ge2–O7 forms and H13 moves from O7 to O8.", "unstable_mode_per_cm": "78i", "that_mode_mostly_changes": ["Ge2–O7"], "free_energy_at_25_C_kJ_per_mol": {"ωB97M-V": 42.1, "PBE0-D3(BJ)": 45.7, "r²SCAN-D4": 38.6, "LC-ωPBE-D3(BJ)": 49.4, "CCSD(T)": 45.4, "ωB97M-V in C-PCM": 47.7}, "energy_without_thermal_terms_by_ωB97M-V_kJ_per_mol": -20.4, "centre": "Ge2", "centre's_charge": 1.96, "centre's_neighbours": [{"atoms": "Ge2–F6", "group": "F, which leaves", "length_ang": 1.762, "bond_order": 0.61, "charge": -0.58, "hydrogen_bonds_accepted": 0}, {"atoms": "Ge2–F1", "group": "F", "length_ang": 1.795, "bond_order": 0.57, "charge": -0.61, "hydrogen_bonds_accepted": 0, "angle_from_the_leaving_atom": 93}, {"atoms": "Ge2–F3", "group": "F", "length_ang": 1.768, "bond_order": 0.61, "charge": -0.58, "hydrogen_bonds_accepted": 0, "angle_from_the_leaving_atom": 113}, {"atoms": "Ge2–F4", "group": "F", "length_ang": 1.807, "bond_order": 0.55, "charge": -0.59, "hydrogen_bonds_accepted": 1, "angle_from_the_leaving_atom": 92}, {"atoms": "Ge2–F5", "group": "F", "length_ang": 1.778, "bond_order": 0.59, "charge": -0.56, "hydrogen_bonds_accepted": 1, "angle_from_the_leaving_atom": 112}, {"atoms": "Ge2–O7", "group": "OH₂", "length_ang": 3.367, "bond_order": 0.03, "charge": -0.88, "hydrogen_bonds_accepted": 0, "angle_from_the_leaving_atom": 171}]}, {"point": "intermediate 1", "what": "an adduct", "molecules": "GeHOF₅²⁻ + 3 H₂O", "free_energy_at_25_C_kJ_per_mol": {"ωB97M-V": -77.4, "PBE0-D3(BJ)": -64.6, "r²SCAN-D4": -75.3, "LC-ωPBE-D3(BJ)": -66.7, "CCSD(T)": -64.9, "ωB97M-V in C-PCM": -75.3}, "energy_without_thermal_terms_by_ωB97M-V_kJ_per_mol": -153.1, "centre": "Ge2", "centre's_charge": 1.85, "centre's_neighbours": [{"atoms": "Ge2–F6", "group": "F, which leaves", "length_ang": 1.863, "bond_order": 0.47, "charge": -0.62, "hydrogen_bonds_accepted": 1}, {"atoms": "Ge2–F1", "group": "F", "length_ang": 1.839, "bond_order": 0.5, "charge": -0.65, "hydrogen_bonds_accepted": 0, "angle_from_the_leaving_atom": 176}, {"atoms": "Ge2–F3", "group": "F", "length_ang": 1.84, "bond_order": 0.5, "charge": -0.65, "hydrogen_bonds_accepted": 0, "angle_from_the_leaving_atom": 90}, {"atoms": "Ge2–F4", "group": "F", "length_ang": 1.834, "bond_order": 0.52, "charge": -0.64, "hydrogen_bonds_accepted": 0, "angle_from_the_leaving_atom": 88}, {"atoms": "Ge2–F5", "group": "F", "length_ang": 1.852, "bond_order": 0.48, "charge": -0.61, "hydrogen_bonds_accepted": 1, "angle_from_the_leaving_atom": 89}, {"atoms": "Ge2–O8", "group": "OH", "length_ang": 1.858, "bond_order": 0.6, "charge": -0.88, "hydrogen_bonds_accepted": 1, "angle_from_the_leaving_atom": 91}]}, {"point": "saddle 2", "what": "Between the two ends of its descents, Ge2–F6 breaks.", "unstable_mode_per_cm": "95i", "that_mode_mostly_changes": ["Ge2–F6"], "free_energy_at_25_C_kJ_per_mol": {"ωB97M-V": -16.1, "PBE0-D3(BJ)": -6.2, "r²SCAN-D4": -16.5, "LC-ωPBE-D3(BJ)": -7.3, "CCSD(T)": -9.6, "ωB97M-V in C-PCM": -9.9}, "energy_without_thermal_terms_by_ωB97M-V_kJ_per_mol": -87.5, "centre": "Ge2", "centre's_charge": 1.87, "centre's_neighbours": [{"atoms": "Ge2–F6", "group": "F, which leaves", "length_ang": 2.882, "bond_order": 0.07, "charge": -0.67, "hydrogen_bonds_accepted": 3}, {"atoms": "Ge2–F1", "group": "F", "length_ang": 1.821, "bond_order": 0.53, "charge": -0.63, "hydrogen_bonds_accepted": 0, "angle_from_the_leaving_atom": 81}, {"atoms": "Ge2–F3", "group": "F", "length_ang": 1.838, "bond_order": 0.51, "charge": -0.61, "hydrogen_bonds_accepted": 1, "angle_from_the_leaving_atom": 94}, {"atoms": "Ge2–F4", "group": "F", "length_ang": 1.791, "bond_order": 0.58, "charge": -0.58, "hydrogen_bonds_accepted": 0, "angle_from_the_leaving_atom": 74}, {"atoms": "Ge2–F5", "group": "F", "length_ang": 1.781, "bond_order": 0.58, "charge": -0.6, "hydrogen_bonds_accepted": 0, "angle_from_the_leaving_atom": 173}, {"atoms": "Ge2–O7", "group": "OH", "length_ang": 1.784, "bond_order": 0.77, "charge": -0.89, "hydrogen_bonds_accepted": 0, "angle_from_the_leaving_atom": 75}]}, {"point": "the products' complex", "molecules": "GeH₂O₂F₄²⁻ + HF + 2 H₂O", "free_energy_at_25_C_kJ_per_mol": {"ωB97M-V": -53.7, "PBE0-D3(BJ)": -45.3, "r²SCAN-D4": -56.1, "LC-ωPBE-D3(BJ)": -46.5, "CCSD(T)": -39.5, "ωB97M-V in C-PCM": -54.2}, "energy_without_thermal_terms_by_ωB97M-V_kJ_per_mol": -124.5, "centre": "Ge2", "centre's_charge": 1.82, "centre's_neighbours": [{"atoms": "Ge2–F6", "group": "FH, which leaves", "length_ang": 3.809, "bond_order": 0, "charge": -0.62, "hydrogen_bonds_accepted": 1}, {"atoms": "Ge2–F1", "group": "F", "length_ang": 1.84, "bond_order": 0.51, "charge": -0.65, "hydrogen_bonds_accepted": 0}, {"atoms": "Ge2–F3", "group": "F", "length_ang": 1.845, "bond_order": 0.51, "charge": -0.64, "hydrogen_bonds_accepted": 0}, {"atoms": "Ge2–F4", "group": "F", "length_ang": 1.847, "bond_order": 0.49, "charge": -0.65, "hydrogen_bonds_accepted": 0}, {"atoms": "Ge2–F5", "group": "F", "length_ang": 1.856, "bond_order": 0.47, "charge": -0.62, "hydrogen_bonds_accepted": 1}, {"atoms": "Ge2–O7", "group": "OH", "length_ang": 1.856, "bond_order": 0.61, "charge": -0.88, "hydrogen_bonds_accepted": 1}, {"atoms": "Ge2–O8", "group": "OH", "length_ang": 1.923, "bond_order": 0.5, "charge": -0.8, "hydrogen_bonds_accepted": 1}]}], "barrier": {"at_25_C_kJ_per_mol": {"ωB97M-V": 61.4, "PBE0-D3(BJ)": 58.4, "r²SCAN-D4": 58.8, "LC-ωPBE-D3(BJ)": 59.4, "CCSD(T)": 55.4, "ωB97M-V in C-PCM": 65.4}, "range_over_the_methods_kJ_per_mol": 10.0, "that_range_as_percent_of_ωB97M-V's_barrier": 16, "by_ωB97M-V_it_runs": "from intermediate 1 to saddle 2", "its_parts_by_ωB97M-V_kJ_per_mol": {"energy_in_a_vacuum": 37.0, "the_continuum": 28.6, "zero_point_energy": -3.4, "thermal_enthalpy": -0.5, "minus_T_times_entropy": -0.3}, "the_same_rise_by_the_structures'_B3LYP-D4_kJ_per_mol": 58.9}, "rates": [{"celsius": 25, "barrier_by_ωB97M-V_kJ_per_mol": 61.4, "log10_of_the_rate_per_second_with_1_mol_per_L_of_etchant": {"ωB97M-V": 2.0, "PBE0-D3(BJ)": 2.6, "r²SCAN-D4": 2.5, "LC-ωPBE-D3(BJ)": 2.4, "CCSD(T)": 3.1, "ωB97M-V in C-PCM": 1.3}}, {"celsius": 80, "barrier_by_ωB97M-V_kJ_per_mol": 61.6, "log10_of_the_rate_per_second_with_1_mol_per_L_of_etchant": {"ωB97M-V": 3.8, "PBE0-D3(BJ)": 4.2, "r²SCAN-D4": 4.1, "LC-ωPBE-D3(BJ)": 4.0, "CCSD(T)": 4.6, "ωB97M-V in C-PCM": 3.2}}], "net_reaction": {"about": "That bond's reaction with the neutral reagent, between separate molecules in the continuum with no explicit water, each at 1 mol/L but for water, which is pure. Against eight measured equilibria, ωB97M-V's net reactions are 28 kJ/mol (109%) too favourable for the four in which HF replaces a borate's OH, and 6 (47%) off on average for the rest. Against the NBS tables (Wagman et al., J. Phys. Chem. Ref. Data 11, Suppl. 2, 1982), ωB97M-V in SMD hydrates a lone HF 14 kJ/mol (43%) too weakly, and a water 4 kJ/mol (16%) too strongly, which by itself makes the side with HF too high.", "smiles": "O + [F][Ge-]([F])([F])([F])[F] >> F + [OH][Ge-]([F])([F])([F])[F]", "free_energy_at_25_C_kJ_per_mol": {"ωB97M-V": 22.4, "PBE0-D3(BJ)": 22.0, "r²SCAN-D4": 25.1, "LC-ωPBE-D3(BJ)": 22.8, "CCSD(T)": 19.6, "ωB97M-V in C-PCM": 20.6}, "energy_without_thermal_terms_by_ωB97M-V_kJ_per_mol": 29.1}, "other_saddles_or_held_points": {"about": "These are the structures' own B3LYP-D4 energies, with no thermal terms, above the reactants' complex. None is on the paths above.", "list": [{"between": ["intermediate 1", "an adduct"], "is_a_saddle": true, "energy_kJ_per_mol": -61.6, "changing_bonds_ang": ["O–H 1.06", "O–H 1.46", "O–H 1.13", "O–H 1.32"]}, {"between": ["the reactants' complex", "an adduct"], "is_a_saddle": false, "energy_kJ_per_mol": 8.6, "changing_bonds_ang": ["Ge–O 3.46"]}]}, "starts_in_the_search": 8375, "doubts": ["With a charge of -2, the continuum's errors are likely to be much larger than usual."], "series": ["[MF₄–F]⁻, in which what changes is the element M", "[GeF₄–F]⁻ with each etchant"], "structures_ang": {"the separate cluster": ["F 0.041 0.384 -1.724", "Ge 0.000 0.000 0.001", "F -0.910 -1.513 -0.354", "F 0.907 1.513 0.363", "F 1.306 -0.955 0.715", "F -1.343 0.570 0.999"], "the reactants' complex": ["F 2.057 -0.851 -0.081", "Ge 1.018 -1.923 0.872", "F -0.062 -2.117 -0.562", "F 2.086 -1.693 2.295", "F -0.353 -1.295 1.801", "F 1.334 -3.657 0.878", "O -2.414 0.578 0.877", "O -0.919 1.953 -0.774", "O 1.414 2.005 0.402", "O -0.492 -0.005 -2.474", "H -1.867 1.144 0.238", "H -1.788 -0.090 1.199", "H -1.265 2.787 -1.120", "H 0.511 2.026 -0.061", "H 1.746 1.109 0.238", "H -0.334 -0.750 -1.869", "H -0.671 0.778 -1.859"], "saddle 1": ["F 0.017 -3.336 0.747", "Ge 0.387 -2.145 -0.543", "F 1.924 -1.778 0.252", "F 0.732 -0.819 -1.723", "F -1.273 -1.525 -0.406", "F 0.527 -3.387 -1.785", "O -0.135 -0.118 2.093", "O -0.102 2.125 0.772", "O -2.053 1.275 -0.766", "O 1.839 1.716 -0.943", "H -0.997 -0.503 1.881", "H -0.213 2.950 1.265", "H -0.132 0.781 1.616", "H -1.332 1.658 -0.169", "H -1.878 0.320 -0.751", "H 1.121 1.943 -0.267", "H 1.567 0.843 -1.274"], "intermediate 1": ["F -2.196 0.494 -2.003", "Ge -1.771 -0.313 -0.406", "F -3.273 0.397 0.386", "F -2.748 -1.772 -0.938", "F -0.272 -1.065 -1.191", "F -1.384 -1.242 1.162", "O 1.778 1.982 -0.156", "O -0.745 1.133 0.146", "O 2.326 -0.732 -0.452", "O 1.212 -1.492 2.048", "H 0.823 1.708 -0.075", "H 1.827 2.475 -0.989", "H -1.307 1.756 0.630", "H 1.432 -0.927 -0.807", "H 2.307 0.249 -0.364", "H 1.712 -1.243 1.241", "H 0.277 -1.408 1.769"], "saddle 2": ["F -2.104 -0.395 0.155", "Ge -0.971 -0.170 -1.253", "F 0.271 0.234 -2.546", "F -0.987 1.583 -0.886", "F -2.270 -0.341 -2.461", "F 0.892 0.213 0.912", "O -0.204 -1.766 -1.035", "O -0.458 2.181 1.941", "O 0.303 -2.164 1.672", "O 2.578 0.837 -0.989", "H -0.202 -2.040 -0.089", "H -1.007 2.420 1.180", "H 0.082 1.423 1.584", "H 0.557 -1.212 1.492", "H -0.453 -2.117 2.275", "H 1.972 0.704 -1.739", "H 2.001 0.610 -0.213"], "the products' complex": ["F -2.225 -1.971 0.557", "Ge -0.471 -1.512 0.239", "F 0.034 -2.676 1.578", "F -0.340 -2.886 -0.988", "F -0.625 -0.166 1.509", "F 2.349 1.042 0.058", "O -0.925 -0.298 -1.089", "O 1.398 -1.120 0.020", "O 0.205 2.161 -1.269", "O -1.231 2.484 1.143", "H 1.915 -1.687 0.613", "H -0.234 1.271 -1.281", "H -0.960 -0.763 -1.938", "H -0.761 2.569 0.284", "H 1.065 1.958 -0.850", "H -1.091 1.538 1.357", "H 1.897 0.055 0.057"]}, "run_times": ["search by a learned potential (OrbMol-v2) plus a model of solvation, 2 runs (11 to 17 atoms): 298 to 772 s each on 16 vCPUs (AMD EPYC, Intel Xeon).", "convergence of saddles, with the descents to their ends, by B3LYP-D4 in C-PCM water, in PySCF, 4 runs (17 atoms): 300 to 543 s each on 8 vCPUs (AMD EPYC, Intel Xeon).", "relaxation of the lowest candidates by B3LYP-D4 in C-PCM water, in PySCF, 3 runs (17 atoms): 235 to 472 s each on 8 vCPUs (AMD EPYC).", "vibrations by B3LYP-D4 in C-PCM water, in PySCF, 5 runs (17 atoms): 205 to 404 s each on 16 vCPUs (AMD EPYC, Intel Xeon).", "def2-TZVPD single points in PySCF, in four functionals in SMD water, and in ωB97M-V also in C-PCM and a vacuum, 12 runs (2 to 17 atoms): 11 to 495 s each on 4 vCPUs (AMD EPYC, Intel Xeon).", "search by a learned potential (OrbMol-v2) plus a model of solvation, 4 runs (2 to 7 atoms): 10 to 29 s each on 4 vCPUs (AMD EPYC, Intel Xeon).", "relaxation of the lowest candidates by B3LYP-D4 in C-PCM water, in PySCF, 6 runs (2 to 11 atoms): 12 to 108 s each on 4 vCPUs (AMD EPYC, Intel Xeon).", "vibrations by B3LYP-D4 in C-PCM water, in PySCF, 6 runs (2 to 11 atoms): 7 to 101 s each on 4 vCPUs (AMD EPYC)."]}